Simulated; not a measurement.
{"formula": "TaCrGaC", "space_group": "P6_3mc", "property": "magnetic ground state among collinear orders", "method": {"name": "r²SCAN", "program": "dft", "known_error": "On metals of V to Ni other than oxides and halides in our tests, it told rightly whether a magnet has a net moment or is an antiferromagnet in 82 of 96, made strong magnets' net moments 14% too large on average, and gave moments to 13 of 22 that have no magnetic order. Its competing phases and elements may have used any of our builds. Put on one zero, their energies agreed within 0.13 meV per atom in nine of ten, but about one magnetic run in fifty ended in another state."}, "notes": ["The moments are spins alone, and a site's is that within a sphere whose radius is about 0.4 of its atom's shortest bond.", "The values with spin–orbit coupling rest on a further run, with no atom moved and the spins started along c. All the others leave it out.", "r²SCAN puts the magnetic metals Cr, Fe and Co too low in energy beside many of their compounds, so one that has been made can seem unstable, most of all where that element is among its competing phases.", "Plain r²SCAN's moments in the antiferromagnetic metals that we tested were about right where the measured ones are large, but 1 to 2 μB too high where those are about 2 μB or less. Plain r²SCAN also gives moments, small or large, to many metals that have no magnetic order."], "caution": "Some of these results are doubtful; see the notes after them.", "structure": {"cell": {"a": 3.054, "c": 13.069}, "sites": [["Ta", "2b", "1/3", "2/3", 0], ["Cr", "2b", "1/3", "2/3", 0.3272], ["Ga", "2b", "1/3", "2/3", 0.6683], ["C", "2a", 0, 0, 0.4001]], "relaxed_in": "r²SCAN", "starting_structure": "a calculated one from the Open Quantum Materials Database"}, "values": {"magnetic_order": "antiferromagnetic", "kind_of_order_is_decided_in_this_method": true, "net_moment_μB_per_formula_unit": 0.0, "site_moments_μB": {"Ta": [0.07, -0.07], "Cr": [1.99, -1.99], "Ga": [0.04, -0.04], "C": [0.11, -0.11]}, "with_spin_orbit": {"sizes_of_spin_moments_μB": {"Cr": 1.97}}, "without_it_on_the_same_k_points": {"sizes_of_spin_moments_μB": {"Cr": 1.97}}, "list_of_orders": [{"order": "the ground state's order (spins opposed in none of the Cr–Cr pairs at 3.04 Å, none at 5.27 Å and all at 6.81 Å)", "energy_meV_per_magnetic_atom": -8.3}, {"order": "spins opposed in none of the Cr–Cr pairs at 3.04 Å, none at 5.27 Å and half at 6.81 Å", "energy_meV_per_magnetic_atom": -4.9}, {"order": "parallel spins", "energy_meV_per_magnetic_atom": 0}, {"order": "spins opposed in 1/3 of the Cr–Cr pairs at 3.04 Å, 2/3 at 5.27 Å and 5/6 at 6.81 Å", "energy_meV_per_magnetic_atom": 28}]}, "ground_state": {"method": "r²SCAN", "program": "dft", "energy_above_hull_meV_per_atom": 93}, "notes_on_the_results": {"notes": ["By their coarse meshes of k-points, the list's energies can be several meV off.", "Spins are parallel out to 6.11 Å, and opposed in all of the Cr–Cr pairs at 6.77 Å and in all at 7.43 Å. The spins form alternating (001) layers, 6.5 Å apart.", "This is the lowest state found from 14 collinear starts. The list's distances and energies, per Cr, are from rougher runs with fewer k-points, on the structure relaxed from parallel spins. With the two compared states relaxed and with the full k-points, this state lies 7.9 meV per Cr below parallel spins. The list leaves out further states, from +84 up."]}}